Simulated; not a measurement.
{"fragment": "Sc(CH3CH(CH2)CH3)I2", "formula": "ScC4H9I2", "abbreviations": {"CH3CH(CH2)CH3": "isobutyl, C4H9"}, "face": "Al₃Sc(111)", "about": "Part of a network of reactions for the thermal atomic layer deposition of Al3Sc on itself. The slab was cut from the crystal at rev-vdW-DF2's lattice (a = 4.094 Å), and is 7.3 Å thick, with its lowest 50% of atoms held and Al and Sc outermost. In rev-vdW-DF2 it had the lowest surface energy of 9 endings of 5 low-index faces that aren't polar, each in its smallest cell, at chemical potentials midway between those of the film's equilibria with its two neighbouring solids. In rev-vdW-DF2's tests of this slab with Cl, CO and an adatom, a finer k-mesh than the energies' moved an energy of adsorption by up to 0.03 eV (2.3%), a wider cell (where the site was the same) by 0.04 eV (2.8%), and more held layers by 0.11 eV (7.6%), where the percentages are of those energies' mean size.", "method": "Plane-wave PAW DFT. rev-vdW-DF2 made the structures and vibrations, from starts that learned potentials proposed, and r²SCAN+rVV10, optB88-vdW and RPBE are single points on those structures. optB88-vdW is close kin to rev-vdW-DF2, so their agreement shows little, and RPBE has no dispersion, so it binds large fragments too weakly. A star marks what is adsorbed. Each fragment is alone in its cell on a clean face, where a film that grows is crowded and rough. Energies are electronic, with no zero-point energy unless they say so. The slab is Al48Sc16, with its lowest 32 atoms held, in a cell of 1.16 nm² by 27.5 Å, with a dipole correction. Its k-mesh is 2×2 shifted for structures and 3×3 shifted for energies, which are extrapolated from a Gaussian smearing of 0.2 eV. Each energy had a search for lower electronic states. rev-vdW-DF2's also tested for a magnet, and the other methods have spin only where it found one. Free molecules and solids were relaxed in rev-vdW-DF2 too, in cells and meshes of their own, and each method has one cutoff for them and the slab. Atoms count as bonded within 1.22 times the sum of their covalent radii plus 0.1 Å, and hollows of different stacking aren't told apart. Wavenumbers are with the slab held still, so by the reduced mass the stretch of a bond to one of its atoms is too low, by up to about half where that atom is much the lighter.", "search": "The learned potential PET-MAD relaxed 112 starts, which were made by docking it at random sites. It then tried 96 changes to the lowest. Another learned potential relaxed 144 more starts. DFT relaxed 5 of the proposed structures.", "known_errors": ["Against 9 binding energies of H, O and small molecules on Ru, Rh and Ir, derived from measurements, the mean absolute error was 0.33 eV (29% of the mean size) in rev-vdW-DF2, 0.49 (43%) in r²SCAN+rVV10, 0.33 (29%) in optB88-vdW and 0.29 (25%) in RPBE. In rev-vdW-DF2, all of them were too strong. RPBE's error is mostly that of NH₃ and two alkanes, which it binds too weakly or not at all. In rev-vdW-DF2, 7 differences between them of over 0.2 eV (0.61 on average) were 25% off, and 100% had the right sign. So rev-vdW-DF2 missed our pass mark (0.2 eV and 25%, with differences under 50% off and 85% right in sign). Trends between faces are barely tested. No measured case had a halogen, a precursor or a large ligand, or was on Mo or a compound.", "In all 26 whole reactions that were checked against tabulated enthalpies (of metal halides, carbonyls and RuO₄), all four methods put the way from the gaseous precursor to the film too far uphill, by a mean 1.6 to 1.9 eV a molecule (47% to 57% of the mean size). Their spread doesn't show this error, and how it's shared among the steps is unknown.", "A random 75 early fragments were searched again, about three times as hard and from another seed. In rev-vdW-DF2 that found a state over 0.1 eV lower (3% of a mean formation energy) in 6 of them, by at most 0.8 eV. The larger ones among them had had about 50 to 65 starts on PET-MAD, where later ones have 112."], "formation_energy_eV": {"reaction": "Sc(solid) + 4 CH4(g) + 2 HI(g) → Sc(CH3CH(CH2)CH3)I2* + 4.5 H2(g)", "rev-vdW-DF2": -3.25, "r²SCAN+rVV10": -3.31, "optB88-vdW": -3.5, "RPBE": -1.13, "range": "2.37 eV, 85% of their mean size (0.25 eV without RPBE)", "signs": "agree"}, "in_rev-vdW-DF2": {"bonded": "Sc to 3 Al and 1 Sc; C to 1 Sc; H to 1 Sc; I to 1 Sc (×2)", "bonds_to_the_slab_Å": {"Sc1–Al(s)": [2.81, 2.83, 2.98], "Sc1–Sc(s)": [3.46], "C2–Sc(s)": [2.55], "H4–Sc(s)": [2.26], "I15–Sc(s)": [2.98], "I16–Sc(s)": [2.94]}, "own_bonds_Å": {"Sc1–C2": 2.27, "Sc1–C5": 2.65, "C2–C5": 1.54, "Sc1–H6": 2.2, "C5–C7": 1.53, "C5–C11": 1.53, "Sc1–I15": 2.89, "Sc1–I16": 2.93}, "bader_charge_e": -0.42, "bader_charges_e": {"Sc1": 1.46, "C2": -0.52, "C5": 0.04, "C7": 0.03, "C11": 0.02, "I15": -0.64, "I16": -0.63}, "work_function_eV": {"clean": 4.43, "with_it": 4.26}, "d_band_centre_of_the_bonded_atoms_when_clean_eV": 1.95, "largest_move_of_a_slab_atom_Å": 0.32, "wavenumbers_cm-1": "24 28 43 54 59 75 79 85 88 106 135 158 204 226 239 250 288 361 399 452 557 791 892 922 944 991 1012 1129 1156 1189 1247 1340 1350 1373 1403 1424 1432 1447 1451 2597 2778 2882 2925 2935 2985 3002 3009 3013", "poses_and_their_eV_above_it_on_the_structures_mesh": [["Sc to 3 Al and 1 Sc; C to 1 Sc; H to 1 Sc; I to 1 Sc (×2)", 0.0], ["Sc to 3 Al and 1 Sc; C to 1 Sc (×2); H to 1 Sc; I to 1 Sc (×2)", 0.07], ["Sc to 3 Al; I to 1 Sc (×2)", 0.23]], "structure_Å": "Sc1 0.00 0.00 1.97; C2 -0.28 2.18 2.53; H3 -1.37 2.09 2.72; H4 -0.12 3.27 2.33; C5 0.50 1.85 3.81; H6 0.53 0.73 3.98; C7 -0.20 2.39 5.07; H8 -1.23 2.02 5.14; H9 -0.23 3.49 5.03; H10 0.34 2.09 5.98; C11 1.95 2.31 3.73; H12 2.47 1.88 2.86; H13 2.51 2.02 4.63; H14 2.00 3.41 3.64; I15 -2.34 -1.39 2.93; I16 2.27 -1.60 2.90; Sc(s) -0.02 2.91 0.09; Al(s) -0.02 -2.09 -0.16; Al(s) -1.62 0.60 -0.27; Al(s) 1.59 0.60 -0.26; Sc(s) -2.87 -1.95 0.05; Sc(s) 2.83 -1.95 0.04"}, "run_times": ["a search for a fragment's poses with the learned potential PET-MAD (80 atoms): 658 s on 16 vCPUs (AMD EPYC).", "relaxations with a learned potential, and not DFT (80 atoms): 38 s on one shared H100.", "rev-vdW-DF2 relaxation of a slab, 6 runs (64 to 80 atoms): 17 to 397 s each on 16 vCPUs (AMD EPYC, Intel Xeon).", "rev-vdW-DF2 single point on a slab, with a search for lower electronic states, 3 runs (64 to 80 atoms): 16 to 383 s each on 16 vCPUs (AMD EPYC, Intel Xeon).", "r²SCAN+rVV10 single point on a slab, with a search for lower electronic states, 2 runs (64 to 80 atoms): 85 to 87 s each on 16 vCPUs (AMD EPYC).", "optB88-vdW single point on a slab, with a search for lower electronic states, 2 runs (64 to 80 atoms): 23 to 69 s each on 16 vCPUs (AMD EPYC, Intel Xeon).", "RPBE single point on a slab, with a search for lower electronic states, 2 runs (64 to 80 atoms): 19 to 54 s each on 16 vCPUs (AMD EPYC, Intel Xeon).", "rev-vdW-DF2 force constants of an adsorbate by finite differences in the DFT code, 3 runs (80 atoms): 311 to 946 s each on 16 vCPUs (AMD EPYC)."]}